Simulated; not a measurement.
{"formula": "Sc3Zn2Sn", "space_group": "Cmmm", "property": "optical response and colour of a metal", "method": {"name": "r²SCAN", "program": "dft", "known_error": "In our tests on 21 metals, its reflectance near 633 nm missed the measured one by 4 percentage points in the median, but by 19 to 28 in copper, TiN and AuAl₂, and in an earlier test by 38 in VN."}, "notes": ["The spectrum is that of independent particles, without local fields or spin–orbit coupling. The free electrons' damping isn't calculated, but taken as 0.1 eV. The transitions between bands are smeared by 0.1 eV, and their lifetimes, which would smooth peaks and dips, are left out.", "A reflectance is a flat surface's at normal incidence, and the colour is that of its mirror reflection in daylight. They and ε are means over polarisations. The film is free-standing and has that mean ε, and the sunlight is AM1.5G. The sphere is far smaller than the wavelength, and a value for a range is a mean over photon energy.", "The lowest plasmon is taken as the first energy at which ε₁ rises through zero with an ε₂ under 2, or under 5 if that zero is sharp. The strongest peak of energy loss can lie far higher. Over 8 eV ε₁ often grazes zero, so the plasmon can be many eV wide, and another zero could have counted. Its energy hasn't been tested against measurement."], "values": {"unscreened_plasma_energy_of_free_electrons_eV": 3.12, "least_unscreened_plasma_energy_over_polarisations_eV": 2.23, "polarisation_of_plasmon_and_onset": "along c", "lowest_plasmon_eV": 13.77, "interband_onset_eV": null, "reflectance_percent": {"450 nm": 49, "550 nm": 53, "633 nm": 56, "650 nm": 56}, "permittivity_at_633_nm": {"ε1": -0.43, "ε2": 22}, "interband_ε2": {"0.5 eV": 21, "0.75 eV": 23, "1 eV": 23, "1.25 eV": 32, "1.5 eV": 30, "2 eV": 21, "3 eV": 14, "5 eV": 7.8}, "plasmonic_quality_−ε1/ε2_at_633_nm": 0.02, "colour_CIELAB": {"L*": 78, "a*": 1, "b*": 4, "C*": 4}, "sunlight_absorbed_by_an_opaque_piece_percent": 46, "daylight_through_a_10_nm_film_percent": 24, "width_of_hyperbolic_range_eV": 0.0, "absorption_of_a_small_sphere_in_water_um2_per_um3": {"400 to 700 nm": 15, "700 to 1350 nm": 4.0}, "mean_interband_ε2_from_800_to_2500_nm": 26}, "structure": {"cell": {"a": 4.785, "b": 14.376, "c": 3.458}, "sites": [["Sc", "2a", 0, 0, 0], ["Sc", "4i", 0, 0.3268, 0], ["Zn", "4j", 0, 0.172, 0.5], ["Sn", "2c", 0.5, 0, 0.5]], "relaxed_in": "r²SCAN", "starting_structure": "a calculated one from the Alexandria database"}, "ground_state": {"method": "r²SCAN", "program": "dft", "energy_above_hull_meV_per_atom": 91, "magnetic_order": "none"}, "notes_on_the_results": {"notes": ["The free electrons' plasma energy is 3.12 eV (3.3 along a, 2.2 along b and 3.7 along c). The plasmon is given for light polarised along c, where the crystal conducts best. That polarisation's ε₁ first rises through zero at 0.60 eV, but with an ε₂ of 22 that is too damped to count as a plasmon. The lowest zero that is sharp, or has little loss, is the plasmon at 13.77 eV.", "Up to 8 eV, the mean ε₂ of the transitions between bands has local peaks of 32 at 1.3 eV and 12 at 5.6 eV. For light polarised along c, the ε₂ of the transitions between bands is already over 1 at 0.3 eV, the lowest energy that is looked at, so no onset is given. A clear window, in which it stays under 1 just above the plasmon, is looked for only where the plasmon lies under 5 eV.", "At 633 nm, by axis, ε is −0.03 + 21i along a, −2.3 + 24i along b and 1.0 + 22i along c. Depending on the polarisation, it reflects 55% along a, 58% along b and 54% along c, a contrast of 4 points.", "Between 0.5 and 5 eV, a small sphere of it in water absorbs with its most prominent peak at 4.88 eV, where its cross-section for each volume is 58 μm² per μm³ and ε is 0.06 + 6.5i for the polarisation that absorbs most. The sphere's plasmon needs ε₁ near −3.5 and a small ε₂.", "From 2.42 eV to 3.03 eV, ε₁ is negative for one polarisation and positive for another, and that is the widest of several such stretches. But to count as hyperbolic it has to be larger in size than ε₂ in both, and no such range is 0.05 eV wide. Within that stretch it comes nearest at 2.72 eV, where ε is 1.6 + 14i along a, 1.4 + 14i along b and −2.3 + 17i along c."]}, "run_times": {"this_property": ["r²SCAN single point with independent-particle optics (6 atoms, 486 k-points, 87 bands, k·p interpolation between the k-points): 1.9 min on 4 vCPUs (AMD EPYC)."]}}